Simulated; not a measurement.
{"formula": "C15H11I2MnN3", "space_group": "C2/c", "property": "refractive index and optical absorption", "method": {"name": "r²SCAN+rVV10 by independent particles, moved to HSE06's gap, without excitons, local fields, phonons or spin–orbit coupling", "program": "dft", "known_error": "We have no test on magnets, and in our tests on 54 other crystals with direct gaps over 1.2 eV, it missed the refractive index measured below the gap by 3% on average."}, "notes": ["The onsets share the error of HSE06's gap. We have no test on such magnets, and in our tests on 44 magnetic insulators of 3d metals HSE06 missed the measured gap by 0.7 eV on average.", "Coordinates of k are in the reciprocal axes of the conventional cell.", "The remaining notes are on the crystal's structure and ground state.", "Without a U, the gap in r²SCAN+rVV10 of a compound with moments on an open d shell can be several times too narrow.", "r²SCAN+rVV10 can choose the wrong magnetic order, or give one to a crystal that really has none."], "caution": "Some of these results are doubtful; see the notes after them.", "values": {"refractive_index_at_long_wavelengths": 1.88, "electronic_permittivity": 3.54, "refractive_index_at_589_nm": 1.95, "refractive_index_at_589_nm_by_polarisation": {"at 57° from c": 1.68, "along b": 2.06, "at 19° from a": 2.08}, "birefringence_at_long_wavelengths": 0.343, "birefringence_at_589_nm": 0.393, "abbe_number": null, "onset_of_direct_absorption_at_1_per_μm_eV": 2.97, "onset_above_band_gap_eV": 0.23, "onset_of_direct_absorption_at_10_per_μm_eV": 3.62, "direct_absorption_at_589_nm_per_μm": 0, "efficiency_of_an_ideal_solar_cell_0.5_μm_thick_by_direct_absorption_percent": 2.7}, "structure": {"cell": {"a": 17.083, "b": 9.733, "c": 11.745, "beta": 127.15}, "sites": [["Mn", "4e", 0, 0.2388, 0.25], ["C", "4e", 0, 0.7329, 0.25], ["C", "8f", 0.0492, 0.0526, 0.712], ["C", "8f", 0.0502, 0.1958, 0.7098], ["C", "8f", 0.1001, 0.0362, 0.1736], ["C", "8f", 0.1338, 0.2604, 0.1506], ["C", "8f", 0.1542, 0.0145, 0.6298], ["C", "8f", 0.1892, 0.2176, 0.1066], ["C", "8f", 0.1994, 0.0778, 0.0961], ["N", "4e", 0, 0.0152, 0.25], ["N", "8f", 0.0903, 0.1723, 0.1831], ["H", "4e", 0, 0.6216, 0.25], ["H", "8f", 0.088, 0.2511, 0.676], ["H", "8f", 0.1225, 0.3687, 0.1583], ["H", "8f", 0.1605, 0.124, 0.6203], ["H", "8f", 0.2221, 0.2939, 0.0802], ["H", "8f", 0.2422, 0.0391, 0.0627], ["I", "8f", 0.1293, 0.3938, 0.4808]], "relaxed_in": "r²SCAN+rVV10", "starting_structure": "a measured one from the Crystallography Open Database"}, "ground_state": {"method": "r²SCAN+rVV10", "program": "dft", "energy_above_hull_meV_per_atom": 183, "magnetic_order": "antiferromagnetic", "kind_of_order_is_decided_in_this_method": false}, "notes_on_the_results": {"notes": ["Every transition is moved up by 1.38 eV, which makes the least direct gap 2.75 eV, as in HSE06. That is also its band gap, to within 0.02 eV.", "The transition across r²SCAN+rVV10's least direct gap, at the zone-boundary point k = (1, 0, 0), is forbidden or nearly so: its Kane energy 2|p|²/m is under 0.01 eV. The first transition at that point whose mean Kane energy is 1 eV or more lies 2.09 eV higher.", "Some polarisation reaches 1 per μm at 2.94 eV, and each has done so by 3.48 eV. But they don't all reach it at once until 3.63 eV.", "Up to 10 eV, the mean ε₂, smoothed by 0.1 eV, has 5 peaks, of which the lowest in energy and the most prominent are 3.6 at 4.9 eV, 2.6 at 5.9 eV, 3.1 at 6.7 eV and 3.1 at 9.0 eV.", "The mean index rises by 0.0568 from 656 to 486 nm, for an Abbe number of 16.7, which doesn't count, since the crystal absorbs at or near those wavelengths.", "Sunlight (AM1.5G) offers 3.7 mA/cm² above the band gap of 2.73 eV, of which a film 500 nm thick on a mirror, with no reflection at its front, absorbs 1.2. With only the radiative loss of a perfect absorber with that gap, a film's efficiency would be 2.7%. That is as uncertain as the absorption near the edge.", "The shift exceeds the gap that it corrects, so the strength of the absorption near the edge is uncertain. Where that absorption is strong, the index is uncertain too, even at long wavelengths. In a magnet one shift for all transitions is crude, and those within an ion's own shell, which colour many such crystals, are missing. If p, d or f levels of I form a band edge, spin–orbit coupling mixes them, which can brighten a weak or forbidden transition, though not one that parity forbids, and can shrink the spread between polarisations.", "The remaining notes are on the crystal's structure and ground state.", "Its volume ends 6% smaller than in the measured structure from which it began. The calculation leaves out thermal and zero-point expansion.", "The magnetic order is undecided, since the lowest states are too close to rank with confidence.", "The gap depends on the order: in r²SCAN+rVV10 and on the same k-points, another state, with a net moment of 5.0 μB per formula unit, has a gap that is 0.11 eV narrower."]}, "run_times": {"this_property": ["HSE06 single point with band energies (64 atoms, 16 k-points, bands at 3 k-points, spin-polarised): 2.6 min on 32 vCPUs (Intel Xeon).", "r²SCAN+rVV10 single point with independent-particle optics (64 atoms, 60 k-points, 319 bands, k·p interpolation between the k-points, spin-polarised): 8.3 min on 16 vCPUs (Intel Xeon).", "r²SCAN+rVV10 single point with independent-particle optics (64 atoms, 60 k-points, 1 k-point for the optics, 89 empty bands, spin-polarised): 7.3 min on 16 vCPUs (Intel Xeon).", "Together these used 5.6 vCPU-hours."]}}